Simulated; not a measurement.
{"formula": "Sc6Ga2CO", "space_group": "Fm-3m", "property": "electric field gradients and quadrupole couplings", "method": {"name": "r²SCAN", "program": "dft", "known_error": "In our tests on 74 crystals, 83 quadrupole couplings of various elements lay typically 10% from the measured ones, and within 25% four times in five, though small ones can be far off."}, "notes": ["The gradients are for atoms at rest. Vzz is the tensor's principal value of largest size. A coupling is the size of eQVzz/h, for the isotope's tabulated quadrupole moment Q (Stone, IAEA, INDC(NDS)-0833, 2021)."], "caution": "The crystal's structure or ground state is in some doubt; see the notes after the results.", "structure": {"cell": {"a": 8.798}, "sites": [["Sc", "24e", 0.2489, 0, 0], ["Ga", "8c", 0.25, 0.25, 0.25], ["C", "4a", 0, 0, 0], ["O", "4b", 0.5, 0.5, 0.5]], "relaxed_in": "r²SCAN", "starting_structure": "a guess, made by putting other elements into another crystal's structure, and relaxing or resizing it with learned potentials"}, "values": {"sites": {"Sc": {"Vzz_1e21_V_per_m2": -6.92, "asymmetry": 0.0, "Vzz_axis": "along ⟨100⟩ (along its bonds to C and O)", "isotope": "45Sc", "quadrupole_coupling_size_MHz": 36.8, "highest_NQR_line_MHz": 7.89}, "Ga": {"Vzz_1e21_V_per_m2": 0.0}, "C": {"Vzz_1e21_V_per_m2": 0.0}, "O": {"Vzz_1e21_V_per_m2": 0.0}}}, "ground_state": {"method": "r²SCAN", "program": "dft", "energy_above_hull_meV_per_atom": 0, "magnetic_order": "none"}, "notes_on_the_results": {"notes": ["Among the atoms of Sc, Vzz lies along 3 different directions.", "The remaining notes are on the crystal's structure and ground state.", "Learned potentials relaxed some other structures of this formula and put them higher, and DFT didn't calculate them, so one may still be lower."]}, "run_times": {"this_property": ["r²SCAN single point with electric field gradients, 2 runs (10 atoms): 10 s (10×10×10 k-mesh) and 15 s (13×13×13 k-mesh) on 4 vCPUs (AMD EPYC)."]}}